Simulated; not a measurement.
{"formula": "Y2Al3Si2", "space_group": "C2/m", "property": "shifts of the vibrations at Γ with pressure", "method": {"name": "harmonic modes at Γ, from force constants by perturbation theory in r²SCAN, in cells with 2% less and more volume, with the shape and atoms relaxed", "program": "The DFT code, with our own scripts for the modes and their slopes", "known_error": "In our only test on a metal, Sb, the slope was nearly twice the measured one, while in 14 insulators without moments, half of 62 measured slopes, all under 10 cm⁻¹ per GPa, were met within 0.4."}, "notes": ["A Grüneisen parameter is −d ln ν/d ln V, and a slope is that times the frequency over the bulk modulus, both at zero pressure and 0 K.", "In our tests, two codes' Grüneisen parameters differed by up to 0.15 for lines above 170 cm⁻¹, and mostly by up to 0.4 for those from 90 to 150, and none under 90 was compared. For a line near 90 cm⁻¹ that pressure softens fast, they were −5.9 and −4.4.", "In our tests on 20 non-magnetic metals in r²SCAN, 1.5 times the k-points along each axis changed the highest line's Grüneisen parameter by 3% or less in 18, and by 10 and 14% in the other two.", "The cell's angles change too, so the axes' changes needn't add up to the volume's.", "The k-points can move a metal's low modes far: in our tests a denser mesh raised one by half in one metal, and made a large imaginary one real in another."], "caution": "Some of these results are doubtful; see the notes after them.", "structure": {"cell": {"a": 10.169, "b": 4.04, "c": 6.61, "beta": 101.09}, "sites": [["Y", "4i", 0.3797, 0, 0.6778], ["Al", "2a", 0, 0, 0], ["Al", "4i", 0.3066, 0, 0.1317], ["Si", "4i", 0.092, 0, 0.6414]], "relaxed_in": "r²SCAN", "starting_structure": "a measured one from the Crystallography Open Database"}, "values": {"highest_mode_slope_cm-1_per_GPa": 5.8, "highest_mode_gruneisen_parameter": 1.31, "least_gruneisen_parameter_of_modes_from_50_cm-1": 1.1, "modes": [{"frequency_cm-1": 134, "symmetry": "Bu", "allowed_in": "infrared", "gruneisen_parameter": 3.0, "slope_cm-1_per_GPa": 4.5, "kinetic_energy_and_motion": "Al 78%"}, {"frequency_cm-1": 146, "symmetry": "Ag", "allowed_in": "Raman", "gruneisen_parameter": 1.1, "slope_cm-1_per_GPa": 1.7, "kinetic_energy_and_motion": "Y 86%"}, {"frequency_cm-1": 170, "symmetry": "Bg", "allowed_in": "Raman", "gruneisen_parameter": 1.57, "slope_cm-1_per_GPa": 2.9, "kinetic_energy_and_motion": "Y 98%"}, {"frequency_cm-1": 171, "symmetry": "Ag", "allowed_in": "Raman", "gruneisen_parameter": 1.64, "slope_cm-1_per_GPa": 3.1, "kinetic_energy_and_motion": "Y 80%, Al 18%"}, {"frequency_cm-1": 193, "symmetry": "Bu", "allowed_in": "infrared", "gruneisen_parameter": 1.86, "slope_cm-1_per_GPa": 3.9, "kinetic_energy_and_motion": "Al 67%, Y 27%"}, {"frequency_cm-1": 196, "symmetry": "Ag", "allowed_in": "Raman", "gruneisen_parameter": 1.53, "slope_cm-1_per_GPa": 3.3, "kinetic_energy_and_motion": "Al 79%, Y 17%"}, {"frequency_cm-1": 200, "symmetry": "Au", "allowed_in": "infrared", "gruneisen_parameter": 1.72, "slope_cm-1_per_GPa": 3.8, "kinetic_energy_and_motion": "Al 71%, Y 16%"}, {"frequency_cm-1": 224, "symmetry": "Bu", "allowed_in": "infrared", "gruneisen_parameter": 1.48, "slope_cm-1_per_GPa": 3.6, "kinetic_energy_and_motion": "Al 75%, Si 19%"}, {"frequency_cm-1": 229, "symmetry": "Bg", "allowed_in": "Raman", "gruneisen_parameter": 1.64, "slope_cm-1_per_GPa": 4.1, "kinetic_energy_and_motion": "Si 55%, Al 43%"}, {"frequency_cm-1": 230, "symmetry": "Au", "allowed_in": "infrared", "gruneisen_parameter": 1.46, "slope_cm-1_per_GPa": 3.7, "kinetic_energy_and_motion": "Al 78%, Y 21%"}, {"frequency_cm-1": 264, "symmetry": "Ag", "allowed_in": "Raman", "gruneisen_parameter": 1.72, "slope_cm-1_per_GPa": 5.0, "kinetic_energy_and_motion": "Al 75%, Si 21%"}, {"frequency_cm-1": 272, "symmetry": "Bu", "allowed_in": "infrared", "gruneisen_parameter": 1.42, "slope_cm-1_per_GPa": 4.3, "kinetic_energy_and_motion": "Al 54%, Si 30%, Y 16%"}, {"frequency_cm-1": 284, "symmetry": "Bu", "allowed_in": "infrared", "gruneisen_parameter": 1.63, "slope_cm-1_per_GPa": 5.1, "kinetic_energy_and_motion": "Si 70%, Y 17%"}, {"frequency_cm-1": 292, "symmetry": "Ag", "allowed_in": "Raman", "gruneisen_parameter": 1.53, "slope_cm-1_per_GPa": 4.9, "kinetic_energy_and_motion": "Si 69%, Al 20%"}, {"frequency_cm-1": 318, "symmetry": "Au", "allowed_in": "infrared", "gruneisen_parameter": 1.75, "slope_cm-1_per_GPa": 6.1, "kinetic_energy_and_motion": "Si 68%, Al 25%"}, {"frequency_cm-1": 326, "symmetry": "Bu", "allowed_in": "infrared", "gruneisen_parameter": 1.85, "slope_cm-1_per_GPa": 6.6, "kinetic_energy_and_motion": "Al 62%, Si 32%"}, {"frequency_cm-1": 340, "symmetry": "Bg", "allowed_in": "Raman", "gruneisen_parameter": 1.74, "slope_cm-1_per_GPa": 6.5, "kinetic_energy_and_motion": "Al 55%, Si 44%"}, {"frequency_cm-1": 401, "symmetry": "Ag", "allowed_in": "Raman", "gruneisen_parameter": 1.31, "slope_cm-1_per_GPa": 5.8, "kinetic_energy_and_motion": "Si 96%; stretches Si–Si"}], "bulk_modulus_GPa": 91, "percent_change_of_axes_for_1_percent_of_volume": {"a": 0.34, "b": 0.29, "c": 0.38}}, "ground_state": {"method": "r²SCAN", "program": "dft", "energy_above_hull_meV_per_atom": 0, "magnetic_order": "none"}, "notes_on_the_results": {"notes": ["If it's really a metal, free electrons largely hide the infrared lines.", "A separate calculation of its harmonic spectrum, by frozen waves, found no imaginary mode at its own wavevectors."]}, "run_times": {"this_property": ["r²SCAN relaxation in a fixed cell, 7 runs (7 atoms, 750 k-points): from 12 s (3 steps) to 25 s (4 steps) on 16 vCPUs (AMD EPYC), summing to 2.1 min.", "r²SCAN DFPT Γ-point phonons with their ground state, 3 runs (7 atoms, 750 k-points): 2.9 to 6.8 min each on 16 vCPUs (AMD EPYC), summing to 14 min.", "Together these used 4.3 vCPU-hours."]}}